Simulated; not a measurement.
{"formula": "LaNiCu", "space_group": "P-6m2", "property": "plasma frequency and Fermi velocity", "method": {"name": "r²SCAN", "program": "The DFT code and BoltzTraP2 26.3.1", "known_error": "In our tests on 28 metals, its plasma frequencies missed the measured ones by 13% in the median and were mostly too high, most of all in the magnets Fe and FeSn, at 1.7 and 2.6 times the measured."}, "notes": ["BoltzTraP2 interpolated the bands from 270 irreducible k-points. The sums over the Fermi surface are at 300 K, without spin–orbit coupling. The plasma frequency is Drude's, unscreened. All electrons are taken to have one mean free path λ, which isn't calculated. Correlations that make electrons heavier are left out."], "values": {"plasma_frequency_eV": 4.02, "rms_fermi_velocity_1e5_m_per_s": 4.37, "resistivity_times_mean_free_path_1e-16_ohm_m2": 14.1, "lowest_plasma_frequency_eV": 3.66, "highest_plasma_frequency_eV": 4.19, "resistivity_times_mean_free_path_along_best_axis_1e-16_ohm_m2": 13.0, "resistivity_times_mean_free_path_along_worst_axis_1e-16_ohm_m2": 17.0}, "structure": {"cell": {"a": 4.175, "c": 3.94}, "sites": [["La", "1a", 0, 0, 0], ["Ni", "1d", "1/3", "2/3", 0.5], ["Cu", "1f", "2/3", "1/3", 0.5]], "relaxed_in": "r²SCAN", "starting_structure": "a calculated one from the Alexandria database"}, "ground_state": {"method": "r²SCAN", "program": "dft", "energy_above_hull_meV_per_atom": 18, "magnetic_order": "none"}, "notes_on_the_results": {"notes": ["The plasma frequency is 4.19 eV in the ab plane and 3.66 along c, with a root mean square of 4.02. On their own k-mesh, these sums have 0.64 states per eV and atom at the Fermi level.", "The resistivity times λ is 13.0 × 10⁻¹⁶ Ω m² in the ab plane and 17.0 along c, with a harmonic mean of 14.1.", "The remaining notes are on the crystal's structure and ground state.", "Another structure of this formula, one built by analogy with a form of ThNiCu, in space group Pmma, lies 11 meV per atom below the crystal."]}, "run_times": {"this_property": ["r²SCAN single point with band energies, 3 runs (3 atoms, 10×10×10 k-mesh): from 10 s (bands at 112 k-points) to 12 s (bands at 320 k-points) on 4 vCPUs (Intel Xeon), summing to 34 s.", "BoltzTraP2, band interpolation and Boltzmann transport, 2 runs (3 atoms, 3 bands): 6 s (112 irreducible k-points) and 7 s (270 irreducible k-points) on 4 vCPUs (Intel Xeon).", "Together these used 3.1 vCPU-minutes."]}}